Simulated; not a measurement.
{"formula": "Au2ZrIn", "space_group": "Fm-3m", "property": "phonon spectrum", "method": {"name": "harmonic phonons by finite displacements in r²SCAN", "program": "The DFT code for the forces and phonopy 4.13 for the interpolation, with our own scripts for the force constants and sums", "known_error": "In our tests on crystals that r²SCAN makes metals without moments, the entropy at 298 K was typically 2% from the measured one and at worst 13% too low (13 crystals), the highest optical frequency at Γ, without any longitudinal shift, typically 4% and at worst 14% (14), and the zone's boundary wasn't tested."}, "notes": ["The force constants are from frozen waves at 6 distinct wavevectors, on a superlattice that is at least 13 Å across.", "The electrons are smeared by 0.15 eV, which weakens any anomaly that comes from the Fermi surface.", "The sums over the modes are given whether or not the crystal survives to each temperature, and leave out anharmonicity, thermal expansion and the electrons' part.", "The k-points can move a metal's low modes far: in our tests a denser mesh raised one by half in one metal, and made a large imaginary one real in another.", "An instability that the Fermi surface causes between the calculated wavevectors could be missed, as could a weak one to a uniform strain.", "The Debye temperature is that of a Debye spectrum with the same mean frequency, and can lie far from the usual one, which rests on the sound waves.", "The dispersion's lines are in the reciprocal axes of the conventional cell, and run from Γ up to the wave that doubles the primitive cell. A point with * is interpolated, which is least sure for the lowest branches, and can make a real mode imaginary.", "The values leave out spin–orbit coupling."], "structure": {"cell": {"a": 6.77}, "sites": [["Au", "8c", 0.25, 0.25, 0.25], ["Zr", "4a", 0, 0, 0], ["In", "4b", 0.5, 0.5, 0.5]], "relaxed_in": "r²SCAN", "starting_structure": "a measured one from the Crystallography Open Database"}, "values": {"has_imaginary_modes": false, "highest_frequency_cm-1": 177, "optical_frequencies_at_gamma_cm-1": [83, 83, 83, 113, 113, 113, 132, 132, 132], "frequencies_at_zone_boundary_cm-1": {"X": [25, 25, 49, 66, 66, 86, 96, 110, 110, 165, 177, 177], "L": [50, 53, 53, 54, 54, 56, 128, 128, 128, 148, 148, 151]}, "dispersion_cm-1": {"(ζ, 0, 0)": {"ζ = 0": [0, 0, 0, 83, 83, 83, 113, 113, 113, 132, 132, 132], "ζ = 1/4*": [25, 25, 41, 72, 72, 80, 114, 114, 120, 128, 143, 143], "ζ = 1/2": [45, 45, 53, 53, 70, 70, 114, 115, 115, 140, 162, 162], "ζ = 3/4*": [34, 34, 57, 60, 60, 83, 102, 112, 112, 158, 173, 173], "ζ = 1": [25, 25, 49, 66, 66, 86, 96, 110, 110, 165, 177, 177]}, "(ζ, ζ, 0)": {"ζ = 0": [0, 0, 0, 83, 83, 83, 113, 113, 113, 132, 132, 132], "ζ = 1/4*": [23, 33, 59, 61, 64, 81, 115, 117, 123, 134, 143, 151], "ζ = 1/2": [29, 39, 45, 52, 75, 77, 110, 121, 129, 149, 153, 168], "ζ = 3/4*": [26, 50, 50, 54, 62, 70, 100, 112, 125, 167, 168, 168], "ζ = 1": [25, 25, 49, 66, 66, 86, 96, 110, 110, 165, 177, 177]}, "(ζ, ζ, ζ)": {"ζ = 0": [0, 0, 0, 83, 83, 83, 113, 113, 113, 132, 132, 132], "ζ = 1/8*": [18, 18, 39, 70, 79, 79, 114, 116, 116, 135, 135, 140], "ζ = 1/4*": [33, 33, 49, 66, 72, 72, 115, 122, 122, 143, 143, 150], "ζ = 3/8*": [40, 43, 43, 63, 63, 69, 122, 127, 127, 147, 147, 153], "ζ = 1/2": [50, 53, 53, 54, 54, 56, 128, 128, 128, 148, 148, 151]}}, "density_of_states": {"bin_width_cm-1": 10, "percent_of_modes": [0, 0, 2, 9, 11, 11, 10, 7, 1, 1, 5, 10, 8, 3, 3, 8, 10, 3]}, "mean_frequency_cm-1": 95, "mean_frequency_by_element_cm-1": {"Au": 66, "Zr": 137, "In": 112}, "debye_temperature_of_the_mean_frequency_K": 183, "widest_gap_cm-1": 10, "branch_groups": [{"branches": 6, "range_cm-1": [0, 86], "kinetic_energy_percent": {"Au": 86}}, {"branches": 6, "range_cm-1": [96, 177], "kinetic_energy_percent": {"Zr": 44, "In": 41, "Au": 14}}], "zero_point_energy_meV_per_atom": 17.7, "vibrational_free_energy_meV_per_atom": {"50 K": 16, "100 K": 7, "200 K": -25, "298 K": -69, "600 K": -250, "1000 K": -549}, "vibrational_entropy_J_per_K_mol_atoms": {"50 K": 10.3, "100 K": 22.7, "200 K": 38.3, "298 K": 48.0, "600 K": 65.2, "1000 K": 77.9}, "isochoric_heat_capacity_J_per_K_mol_atoms": {"50 K": 14.3, "100 K": 20.9, "200 K": 23.8, "298 K": 24.4, "600 K": 24.8, "1000 K": 24.9}, "isochoric_specific_heat_at_298_K_J_per_g_K": 0.163, "mean_on_site_force_constant_N_per_m": {"Au": 64, "Zr": 109, "In": 93}, "rms_displacement_along_one_axis_at_298_K_Å": {"Au": 0.119, "Zr": 0.094, "In": 0.1}, "rms_displacement_along_one_axis_at_0_K_Å": {"Au": 0.04, "Zr": 0.04, "In": 0.04}}, "ground_state": {"method": "r²SCAN", "program": "dft", "energy_above_hull_meV_per_atom": 29, "magnetic_order": "none"}, "notes_on_the_results": {"notes": ["The zone's boundary is listed only where a wave doubles the cell. The softest mode there has 80% of its kinetic energy on Au and 14% on In, and moves the atoms mostly across the wavevector. Au moves furthest."]}, "run_times": {"this_property": ["r²SCAN single point (4 atoms, 12×12×12 k-mesh): 11 s on 4 vCPUs (AMD EPYC).", "r²SCAN single point, 11 runs: from 22 s (4 atoms, 12×12×12 k-mesh) to 78 s (16 atoms, 432 k-points) on 16 vCPUs (AMD EPYC), summing to 9.3 min.", "phonopy, phonon spectrum and thermal properties from given force constants (4 atoms): 2 s on 4 vCPUs (AMD EPYC).", "phonopy, phonon density of states from given force constants (4 atoms): 2 s on 4 vCPUs (AMD EPYC).", "phonopy, phonon dispersion from given force constants (4 atoms): 1 s on 4 vCPUs (AMD EPYC).", "Together these used 2.5 vCPU-hours."]}}